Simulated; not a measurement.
{"formula": "YCrTaO6", "space_group": "P-31c", "property": "Bader charges", "method": {"name": "r²SCAN+U (U = 1 eV on Cr), with Bader's analysis of the density", "program": "our DFT code", "known_error": "In our tests on over 100 crystals, our DFT code's and VASP's mean charges of an element differed by 0.01 e in the median, and by about 0.3 e at most, in perchlorates, where our DFT code's match a calculation with all the electrons."}, "notes": ["A Bader charge is not an oxidation state: in a salt it's usually smaller, and in an alloy it also counts how the atoms share the space.", "Our own script averages the atoms' charges, and gives any maximum of the density on a bond between two like atoms of a non-metal or metalloid to those atoms.", "The values leave out spin–orbit coupling.", "The remaining notes are on the crystal's structure and ground state.", "r²SCAN+U can choose the wrong magnetic order, or give one to a crystal that really has none."], "values": {"mean_charges_e": {"Y": 2.35, "Cr": 2.1, "Ta": 3.01, "O": -1.24}, "mean_basin_volumes_Å3": {"Y": 12.7, "Cr": 6.7, "Ta": 8.9, "O": 13.5}}, "structure": {"cell": {"a": 5.099, "c": 9.709}, "sites": [["Y", "2b", 0, 0, 0], ["Cr", "2c", "1/3", "2/3", 0.25], ["Ta", "2d", "2/3", "1/3", 0.25], ["O", "12i", 0.0097, 0.366, 0.1404]], "relaxed_in": "r²SCAN+U (U = 1 eV on Cr)", "starting_structure": "a calculated one from the Open Quantum Materials Database"}, "ground_state": {"method": "r²SCAN+U", "program": "our DFT code", "energy_above_hull_meV_per_atom": 84, "magnetic_order": "ferromagnetic"}, "notes_on_the_results": {"notes": ["The remaining notes are on the crystal's structure and ground state.", "In our tests on oxides of tetravalent or pentavalent Cr, so narrow a gap in r²SCAN with a U was typically a quarter of HSE06's. So it may be several times too narrow, though the only one that we could set against measurement was too wide."]}, "run_times": {"this_property": ["Our DFT code, r²SCAN+U single point with Bader charges (18 atoms, 256 k-points, spin-polarised): 21 s on 16 vCPUs (AMD EPYC)."]}}